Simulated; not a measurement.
{"formula": "BaCu4TiO(PO4)4", "space_group": "P4/nmm", "property": "magnetic ground state among collinear orders", "method": {"name": "r²SCAN+U (U = 3 eV on Cu and 1.4 eV on Ti)", "program": "dft", "known_error": "It can choose the wrong order, or give one to a crystal that really has none, and on three antiferromagnets of divalent Cu in our tests, r²SCAN with a U made the strongest coupling 1.3 to 1.9 times the measured one. Its competing phases and elements may have used any of our builds. Put on one zero, their energies agreed within 0.13 meV per atom in nine of ten, but about one magnetic run in fifty ended in another state."}, "notes": ["The moments are spins alone, and a site's is that within a sphere whose radius is about 0.4 of its atom's shortest bond.", "A label such as O4 counts that element's sites, in the structure's order.", "In our tests on ten oxides and oxychlorides of divalent Cu, the gap in r²SCAN with a U missed measured ones by 0.4 eV on average, and was from 1.0 too narrow to 0.4 too wide."], "caution": "Some of these results are doubtful; see the notes after them.", "values": {"magnetic_order": "antiferromagnetic", "kind_of_order_is_decided_in_this_method": true, "net_moment_μB_per_formula_unit": 0.0, "site_moments_μB": {"Cu": [0.73, -0.73], "O4": [0.04, -0.04]}, "list_of_orders": [{"order": "spins opposed in all of the Cu–Cu pairs at 3.14 Å, none at 3.94 Å, all at 6.81 Å and all at 7.12 Å", "energy_meV_per_magnetic_atom": -4.2}, {"order": "the ground state's order (spins opposed in all of the Cu–Cu pairs at 3.14 Å, none at 3.94 Å, none at 6.81 Å and none at 7.12 Å)", "energy_meV_per_magnetic_atom": -4.2}, {"order": "spins opposed in all of the Cu–Cu pairs at 3.14 Å, half at 3.94 Å, half at 6.81 Å and all at 7.12 Å", "energy_meV_per_magnetic_atom": -3.6}, {"order": "spins opposed in all of the Cu–Cu pairs at 3.14 Å, half at 3.94 Å, half at 6.81 Å and none at 7.12 Å", "energy_meV_per_magnetic_atom": -3.6}, {"order": "parallel spins", "energy_meV_per_magnetic_atom": 0}]}, "structure": {"origin_choice": 2, "cell": {"a": 9.656, "c": 7.119}, "sites": [["Ba", "2a", 0.75, 0.25, 0], ["Cu", "8i", 0.25, 0.0201, 0.4021], ["Ti", "2c", 0.25, 0.25, 0.9832], ["P", "8j", 0.0438, 0.0438, 0.7401], ["O", "2c", 0.25, 0.25, 0.2234], ["O", "8j", 0.1067, 0.1067, 0.5561], ["O", "8j", 0.1116, 0.1116, 0.9107], ["O", "16k", 0.0776, 0.6115, 0.7427]], "relaxed_in": "r²SCAN+U (U = 3 eV on Cu and 1.4 eV on Ti)", "starting_structure": "a calculated one from the Open Quantum Materials Database"}, "ground_state": {"method": "r²SCAN+U", "program": "dft", "energy_above_hull_meV_per_atom": 0}, "notes_on_the_results": {"notes": ["By their coarse meshes of k-points, the list's energies can be several meV off.", "Spins are opposed in all of the Cu–Cu pairs at 3.14 Å and in none at 3.94 Å.", "This is the lowest state found from 37 collinear starts. The list's distances and energies, per Cu, are from rougher runs with fewer k-points, on the structure relaxed from parallel spins. With the full k-points, and relaxed only where that promised a gain, this state lies 4.2 meV per Cu below parallel spins. Relaxing this order promised next to no gain, so its structure is the one to which the parallel start relaxed. In rougher runs, whose k-points may differ, another magnetic order lies only 2.8 meV per Cu above the one that is given, and has a gap in r²SCAN+U that is about 0.4 eV narrower. The list leaves out further states, from −3.2 up.", "The electrons with a U may settle in several states, and this is the lowest that a search found in this cell."]}}